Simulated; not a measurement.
{"formula": "CsAgZrSe2S", "space_group": "P2_1/m", "property": "band gap", "method": {"name": "HSE06, without phonons or spin–orbit coupling, but for the values that name the coupling", "program": "dft", "known_error": "In our tests on nine compounds of Cu with an early transition metal, HSE06 was usually too wide, by 0.3 eV on average, and in two such oxides of Ag it was within 0.25."}, "notes": ["HSE06's band edges were sought on its k-mesh, at points where the ground state's bands lie at or near their edges, and where its own levels pointed to a narrower gap. So a place that symmetry doesn't fix is usually taken from those bands, and is only rough.", "Coordinates of k are in the reciprocal axes of the conventional cell."], "values": {"band_gap_eV": 1.63, "gap_type": "indirect", "valence_top_at": "Γ", "conduction_bottom_at": "zone-boundary point k = (0, 0, 0.5)", "least_direct_gap_eV": 1.74, "least_direct_gap_at": "near k = (0, 0, 0.11)", "band_gap_with_spin_orbit_eV": 1.6}, "structure": {"cell": {"a": 9.043, "b": 3.987, "c": 9.961, "beta": 112.82}, "sites": [["Cs", "2e", 0.2455, 0.25, 0.2825], ["Ag", "2e", 0.0729, 0.25, 0.6059], ["Zr", "2e", 0.6908, 0.25, 0.1592], ["Se", "2e", 0.1229, 0.25, 0.8807], ["Se", "2e", 0.5239, 0.25, 0.8589], ["S", "2e", 0.7622, 0.25, 0.428]], "relaxed_in": "r²SCAN+rVV10", "starting_structure": "a calculated one from the Open Quantum Materials Database"}, "ground_state": {"method": "r²SCAN+rVV10", "program": "dft", "energy_above_hull_meV_per_atom": 18, "band_gap_eV": 1.14, "magnetic_order": "none"}, "notes_on_the_results": {"notes": ["The gap with spin–orbit coupling is HSE06's, less the 0.03 eV that the coupling takes from the gap in r²SCAN on this structure."]}, "run_times": {"this_property": ["HSE06 single point with band energies (12 atoms, 48 k-points, bands at 3 k-points): 27 s on 16 vCPUs (Intel Xeon).", "r²SCAN single point, 2 runs (12 atoms): 14 s (32 k-points) and 27 s (120 k-points) on 4 vCPUs (Intel Xeon).", "r²SCAN single point with band energies (12 atoms, 32 k-points, bands at 86 k-points): 24 s on 16 vCPUs (Intel Xeon).", "r²SCAN single point with band energies, 2 runs (12 atoms, 32 k-points): 19 s (bands at 21 k-points) and 35 s (bands at 30 k-points) on 4 vCPUs (Intel Xeon).", "r²SCAN+SOC single point with band energies (12 atoms, 32 k-points, with a search for the band edges over many further k-points): 16 s on 16 vCPUs (Intel Xeon).", "Together these used 24 vCPU-minutes.", "Of these, the runs added for a study of the band edges with spin–orbit coupling (methods run: r²SCAN, r²SCAN+SOC) used 17 vCPU-minutes.", "A calculation may also rest on runs that weren't added for it."]}}